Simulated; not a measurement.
{"material": "amorphous SiO₂/largely crystalline HfO₂ with an oxide layer of 50% Al and 50% In", "family": "dipole layers between amorphous silica and largely crystalline hafnia", "design": {"dopant": "Al", "codopant": "In", "share": 50}, "added_cations_1e14_per_cm2": {"Al": 3.63, "In": 3.63}, "method": "Learned potentials made this structure. NEP89 quenched the two films, and PET-MAD relaxed them, and then, with every mass set to 25 u, melted the middle of the stack at 5000 K, held it at 3200 K for 4.5 ps, cooled it to 1400 K in 9 ps and then to 100 K, and relaxed it. r²SCAN at 500 eV (PAW, Γ point, dipole correction) then relaxed it for up to 12 steps, towards 0.12 eV/Å. Atoms tagged 0 stayed where the potentials put them, and those tagged 2 moved as one body. The undoped stacks' and crystalline oxides' values were calculated beforehand in the DFT code, with the same PAW files. A threshold shift is the vacuum step of a blank, which is the same stack with a layer of HfO₂, less this stack's.", "check_against_measurements": "This method missed its check: for six elements, differences between mean shifts were 0.32 V off, where 0.25 was allowed and predicting no change gives 0.44. That supports a large change's direction, and not its size. The other quantities are unchecked. Measured with Al alone, in other stacks: +40 mV for each 10¹⁴/cm² (Suarez-Segovia et al., IEEE Electron Device Letters), and +0.12 V for 0.56 nm of its oxide (Zheng et al., IEEE Transactions on Electron Devices, 2022). No measured shift was compared for In.", "limits": "There is no silicon channel, gate metal or fixed charge, and the layer was put at the interface by hand. The potentials have no explicit long-range electrostatics. PET-MAD's energies favour large dipoles more than r²SCAN's do, so it probably exaggerates differences between layers. The slab's free faces can set its gap. The melt's height is fixed by an assumed volume for each oxide, which the added thickness mostly repeats.", "note": "This is one small glass. Its step scatters from glass to glass by 0.6 to 1.2 V, depending on the layer, so only the mean of many is a prediction. A state's shares are as the DFT code divides it among the atoms, and another division would give other shares.", "zero_of_the_shifts": "The blank only adds HfO₂ to HfO₂, which should shift nothing, yet its vacuum step lies 0.26 ± 0.05 V from that of the stack with no layer, for an unknown cause. So the zero of these shifts is unsure by about that much, and those from the blank were mostly more negative than the measured ones.", "threshold_shift_of_all_cells_V": {"mean": 0.037, "standard_error": 0.075, "cells": 128, "mean_from_the_stack_with_no_layer": 0.302}, "r2SCAN": {"vacuum_step_hafnia_less_silica_eV": -1.773, "slab_gap_eV": 3.165, "highest_filled_state_shares": {"O": 0.95, "Si": 0.03, "Hf": 0.0, "Al": 0.0, "In": 0.02}, "lowest_empty_state_shares": {"O": 0.56, "Si": 0.04, "Hf": 0.06, "Al": 0.02, "In": 0.33}, "threshold_shift_V": 0.078, "largest_force_left_eV_per_angstrom": 0.114, "dopants": {"Al": {"effective_coordination_number": 4.15, "oxygen_bond_angstrom": 1.791, "share_of_its_oxygens_on_Si": 0.33, "share_of_its_oxygens_on_Hf": 0.6}, "In": {"effective_coordination_number": 4.53, "oxygen_bond_angstrom": 2.136, "share_of_its_oxygens_on_Si": 0.5, "share_of_its_oxygens_on_Hf": 0.5}}, "Si_O_Si_bridges": 40, "oxygens_on_one_Si": 16, "O_O_bonds": 0}, "structure_from_the_learned_potentials": {"cell_angstrom": [10.5, 10.5, 29.0], "elements": "O O O O O Si Si O O O O O O O Si O O Si O O O Si Si Si Si O O Si O O O Si O Si O O O O O O O Si O O O Si O Si O O Si Si O O Si O Si O O Si Si O O O Si O Si O O Si O Si O O O O Hf Hf O Hf Hf O O O O O O O O Hf O O Hf Hf O Hf O Hf Hf O O O Hf O Hf Hf O Hf O Hf O O O O Hf O Hf Hf O Hf O Hf O Hf O O O O O O O O O O O O O O O Hf Hf Hf O O Al In In O Al O O O In O O O Al O Al O In O O O", "tags": "00010000110000011110000101110100111110010010011010111110110100111001111021121221221111122221212221111121122211212212122211121112221211222121211211111111111111111111", "positions_angstrom": [[8.595, 2.858, 5.352], [7.49, 2.323, 7.662], [4.572, 2.184, 7.946], [1.635, 9.885, 10.334], [8.938, 7.068, 8.603], [7.246, 3.088, 6.253], [4.482, 1.883, 6.357], [7.182, 4.684, 6.536], [5.373, 4.68, 18.257], [4.121, 10.013, 10.752], [0.291, 10.341, 8.017], [3.583, 8.041, 5.9], [9.866, 8.601, 6.31], [5.073, 6.066, 6.464], [10.054, 2.414, 5.954], [10.244, 3.61, 11.647], [2.885, 5.983, 12.528], [4.215, 3.037, 9.414], [3.049, 2.472, 10.419], [5.875, 2.416, 5.673], [7.478, 7.368, 6.502], [3.532, 6.531, 6.504], [8.811, 2.454, 8.584], [2.292, 3.5, 14.839], [6.568, 6.095, 7.039], [8.737, 3.787, 9.409], [2.64, 0.41, 12.896], [6.791, 0.145, 12.85], [2.935, 6.519, 8.025], [3.826, 4.64, 9.417], [10.207, 0.818, 5.616], [3.209, 9.513, 6.488], [3.063, 7.716, 10.297], [8.671, 7.45, 15.075], [10.352, 10.201, 12.441], [10.132, 1.626, 17.755], [9.048, 1.164, 9.54], [2.65, 5.409, 5.69], [6.499, 6.269, 8.66], [5.657, 3.037, 10.223], [4.184, 0.282, 6.112], [2.167, 3.931, 6.231], [1.358, 5.392, 10.174], [8.343, 9.506, 8.129], [10.048, 2.59, 7.564], [7.762, 6.653, 9.7], [5.527, 3.091, 12.98], [9.527, 10.202, 9.026], [8.62, 5.754, 10.792], [0.786, 3.398, 5.528], [3.862, 10.012, 12.39], [0.451, 9.28, 11.288], [9.732, 9.161, 10.23], [9.608, 6.181, 15.569], [2.555, 7.412, 11.816], [2.064, 4.099, 7.866], [3.029, 9.272, 9.739], [1.112, 3.728, 15.979], [1.741, 9.798, 5.892], [8.91, 4.2, 10.933], [8.673, 8.107, 7.334], [3.147, 9.31, 8.09], [0.988, 7.868, 11.908], [7.369, 9.161, 12.715], [7.02, 7.575, 12.538], [3.262, 2.797, 5.827], [2.335, 5.307, 8.936], [7.049, 7.512, 10.892], [6.728, 1.113, 11.565], [6.325, 2.689, 11.636], [8.112, 6.945, 13.605], [0.245, 10.005, 6.426], [3.966, 2.767, 23.581], [10.412, 2.836, 19.997], [8.039, 0.795, 13.759], [1.524, 2.766, 23.642], [9.26, 1.043, 19.389], [2.673, 4.516, 23.216], [9.174, 8.015, 21.627], [6.254, 9.475, 17.799], [0.085, 6.265, 22.117], [9.214, 9.771, 23.578], [2.482, 4.419, 19.068], [5.72, 10.105, 16.039], [0.066, 6.315, 19.972], [5.817, 5.588, 15.512], [10.282, 9.848, 19.99], [9.214, 2.77, 23.58], [6.772, 2.768, 23.635], [2.672, 1.015, 23.215], [6.453, 1.018, 21.817], [4.886, 2.836, 19.912], [7.919, 4.517, 23.209], [9.002, 4.551, 19.454], [1.524, 9.764, 23.64], [0.087, 2.767, 22.112], [9.176, 1.024, 21.624], [3.819, 0.611, 19.579], [4.166, 0.79, 16.429], [8.114, 9.75, 18.61], [7.93, 4.314, 17.405], [2.658, 9.638, 19.996], [2.673, 8.014, 23.218], [3.778, 9.496, 17.749], [9.635, 4.378, 16.172], [5.335, 6.268, 22.107], [6.449, 4.518, 21.818], [7.92, 8.017, 23.21], [3.466, 4.567, 14.774], [6.189, 2.867, 18.235], [3.926, 1.018, 21.63], [0.03, 4.733, 18.071], [6.773, 6.268, 23.633], [3.966, 9.77, 23.587], [2.138, 8.506, 16.873], [3.924, 8.022, 21.63], [9.492, 8.158, 19.186], [7.922, 1.018, 23.207], [1.201, 1.017, 21.826], [0.088, 9.765, 22.111], [0.116, 1.061, 14.526], [6.62, 6.114, 17.351], [7.857, 2.696, 19.4], [5.335, 2.767, 22.108], [0.244, 8.179, 17.694], [4.676, 6.231, 20.115], [8.507, 3.524, 14.751], [1.199, 4.518, 21.83], [1.526, 6.265, 23.648], [3.969, 6.268, 23.584], [5.306, 9.633, 19.934], [6.774, 9.768, 23.635], [5.583, 2.479, 16.291], [2.957, 1.604, 18.014], [9.171, 4.523, 21.625], [3.922, 4.522, 21.628], [9.214, 6.267, 23.589], [5.487, 0.914, 18.233], [1.201, 8.012, 21.829], [4.118, 6.391, 14.254], [5.335, 9.768, 22.112], [3.932, 8.049, 19.538], [7.587, 7.637, 16.312], [6.451, 8.019, 21.818], [1.864, 0.733, 14.398], [1.291, 2.81, 18.189], [9.662, 2.507, 13.317], [1.478, 3.316, 13.441], [4.162, 4.56, 19.72], [2.991, 7.345, 15.564], [8.142, 6.39, 18.966], [5.205, 10.447, 13.235], [6.287, 3.682, 14.761], [5.544, 7.624, 18.098], [9.508, 8.809, 14.905], [5.624, 7.008, 13.082], [1.363, 5.781, 18.861], [3.427, 8.444, 12.796], [9.506, 10.23, 13.958], [7.784, 3.451, 11.856], [2.024, 3.929, 11.511], [2.481, 7.083, 18.44], [2.395, 10.158, 15.702], [2.93, 2.017, 15.149]]}, "structure_after_r2SCAN": {"cell_angstrom": [10.5, 10.5, 29.0], "elements": "O O O O O Si Si O O O O O O O Si O O Si O O O Si Si Si Si O O Si O O O Si O Si O O O O O O O Si O O O Si O Si O O Si Si O O Si O Si O O Si Si O O O Si O Si O O Si O Si O O O O Hf Hf O Hf Hf O O O O O O O O Hf O O Hf Hf O Hf O Hf Hf O O O Hf O Hf Hf O Hf O Hf O O O O Hf O Hf Hf O Hf O Hf O Hf O O O O O O O O O O O O O O O Hf Hf Hf O O Al In In O Al O O O In O O O Al O Al O In O O O", "tags": "00010000110000011110000101110100111110010010011010111110110100111001111021121221221111122221212221111121122211212212122211121112221211222121211211111111111111111111", "positions_angstrom": [[8.595, 2.858, 5.352], [7.49, 2.323, 7.662], [4.572, 2.184, 7.946], [1.674, 9.91, 10.307], [8.938, 7.068, 8.603], [7.246, 3.088, 6.253], [4.482, 1.883, 6.357], [7.182, 4.684, 6.536], [5.585, 4.72, 18.016], [4.178, 10.045, 10.692], [0.291, 10.341, 8.017], [3.583, 8.041, 5.9], [9.866, 8.601, 6.31], [5.073, 6.066, 6.464], [10.054, 2.414, 5.954], [10.287, 3.655, 11.55], [2.951, 6.044, 12.486], [4.238, 3.032, 9.387], [3.099, 2.422, 10.383], [5.875, 2.416, 5.673], [7.478, 7.368, 6.502], [3.532, 6.531, 6.504], [8.811, 2.454, 8.584], [2.468, 3.563, 14.686], [6.568, 6.095, 7.039], [8.745, 3.828, 9.349], [2.661, 0.474, 12.773], [6.811, 0.23, 12.82], [2.935, 6.519, 8.025], [3.804, 4.635, 9.457], [10.207, 0.818, 5.616], [3.209, 9.513, 6.488], [3.095, 7.747, 10.283], [8.826, 7.553, 14.928], [10.377, 10.299, 12.349], [10.422, 1.62, 17.538], [9.049, 1.167, 9.545], [2.65, 5.409, 5.69], [6.499, 6.269, 8.66], [5.713, 3.087, 10.131], [4.184, 0.282, 6.112], [2.167, 3.931, 6.231], [1.35, 5.431, 10.16], [8.343, 9.506, 8.129], [10.048, 2.59, 7.564], [7.756, 6.686, 9.678], [5.555, 3.162, 12.864], [9.527, 10.202, 9.026], [8.544, 5.768, 10.797], [0.786, 3.398, 5.528], [3.901, 10.081, 12.321], [0.489, 9.318, 11.254], [9.768, 9.146, 10.207], [9.782, 6.293, 15.385], [2.598, 7.471, 11.804], [2.064, 4.099, 7.866], [3.065, 9.293, 9.721], [1.32, 3.798, 15.847], [1.741, 9.798, 5.892], [8.934, 4.232, 10.868], [8.673, 8.107, 7.334], [3.147, 9.31, 8.09], [1.035, 7.931, 11.92], [7.387, 9.252, 12.711], [7.108, 7.672, 12.445], [3.262, 2.797, 5.827], [2.335, 5.307, 8.936], [7.14, 7.677, 10.804], [6.724, 1.134, 11.488], [6.359, 2.716, 11.542], [8.233, 7.049, 13.478], [0.245, 10.005, 6.426], [4.233, 2.833, 23.331], [10.667, 2.904, 19.749], [8.089, 0.902, 13.677], [1.792, 2.832, 23.392], [9.501, 1.07, 19.137], [2.941, 4.582, 22.966], [9.441, 8.081, 21.377], [6.505, 9.529, 17.527], [0.352, 6.331, 21.867], [9.482, 9.837, 23.328], [2.713, 4.507, 18.829], [5.969, 10.181, 15.778], [0.313, 6.391, 19.742], [5.998, 5.696, 15.351], [10.529, 9.893, 19.753], [9.481, 2.836, 23.33], [7.04, 2.834, 23.385], [2.94, 1.082, 22.965], [6.721, 1.084, 21.566], [5.142, 2.904, 19.676], [8.187, 4.583, 22.959], [9.226, 4.595, 19.232], [1.791, 9.83, 23.39], [0.354, 2.833, 21.861], [9.444, 1.09, 21.374], [4.081, 0.67, 19.332], [4.386, 0.843, 16.179], [8.354, 9.831, 18.38], [8.153, 4.4, 17.193], [2.904, 9.708, 19.727], [2.94, 8.08, 22.967], [4.043, 9.578, 17.502], [9.837, 4.487, 15.962], [5.602, 6.334, 21.857], [6.716, 4.584, 21.568], [8.188, 8.083, 22.959], [3.658, 4.613, 14.654], [6.417, 2.91, 17.992], [4.193, 1.084, 21.38], [0.232, 4.823, 17.855], [7.04, 6.334, 23.383], [4.234, 9.836, 23.337], [2.321, 8.614, 16.72], [4.192, 8.088, 21.38], [9.702, 8.212, 18.987], [8.19, 1.084, 22.957], [1.469, 1.083, 21.576], [0.356, 9.831, 21.861], [0.192, 1.161, 14.429], [6.821, 6.172, 17.187], [8.107, 2.733, 19.131], [5.603, 2.833, 21.858], [0.442, 8.213, 17.494], [4.95, 6.285, 19.867], [8.65, 3.662, 14.586], [1.467, 4.584, 21.58], [1.793, 6.331, 23.398], [4.236, 6.334, 23.334], [5.559, 9.694, 19.695], [7.041, 9.834, 23.385], [5.774, 2.549, 16.065], [3.23, 1.697, 17.78], [9.438, 4.59, 21.375], [4.189, 4.588, 21.377], [9.482, 6.333, 23.339], [5.751, 0.963, 17.982], [1.469, 8.078, 21.578], [4.241, 6.455, 14.135], [5.602, 9.835, 21.862], [4.19, 8.106, 19.3], [7.762, 7.748, 16.177], [6.718, 8.085, 21.568], [1.938, 0.827, 14.286], [1.535, 2.876, 17.957], [9.703, 2.542, 13.185], [1.583, 3.398, 13.336], [4.397, 4.622, 19.474], [3.133, 7.418, 15.434], [8.349, 6.439, 18.79], [5.214, 10.554, 13.2], [6.438, 3.807, 14.574], [5.759, 7.695, 17.88], [9.648, 8.915, 14.789], [5.722, 7.048, 12.938], [1.586, 5.857, 18.614], [3.493, 8.515, 12.752], [9.566, 10.341, 13.876], [7.841, 3.424, 11.784], [2.064, 3.915, 11.402], [2.713, 7.164, 18.248], [2.535, 10.241, 15.54], [3.082, 2.077, 14.966]]}, "run_times": ["melt and quench of 2 cells with the learned potential PET-MAD, 64 runs (164 atoms): 1,983 to 5,738 s each on 4 vCPUs (AMD EPYC, Intel Xeon).", "r²SCAN relaxation, 128 runs (164 atoms): 97 to 1,461 s each on 16 vCPUs (AMD EPYC, Intel Xeon).", "HSE06 single point, 4 runs (164 atoms): 412 to 609 s each on 16 vCPUs (AMD EPYC)."]}